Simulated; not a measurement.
{"material": "amorphous Si₅₃Sr₄₂La₅ oxide", "family": "silicate, aluminate and oxynitride glasses", "design": {"Al": 0, "Mg": 0, "Sr": 42, "La": 5, "Y": 0, "Sc": 0, "Ta": 0, "Ti": 0, "nitrogen": 0}, "nominal_atomic_percent": {"Si": 20.74, "Sr": 16.44, "La": 1.96, "O": 60.86}, "method": "A learned potential (a NEP fitted to r²SCAN) cooled 16 melts of about 401 atoms from 3730 K at 7 K/ps in LAMMPS. Anions were kept from pairing in the melts, and any percentage of N in the name is of the anions. The densities and neighbours are the potential's, at 300 K, over the 16 that stayed amorphous. The mean coordination counts the anions around a cation, which lie within 3.2 Å of La, 2.1 Å of Si and 3.3 Å of Sr. The neighbours are counted in the same way. The rest are means over small cells, which the potential quenched faster. r²SCAN in the DFT code relaxed the atoms without spin, in a cell whose volume the potential had set, and HSE06 was run on the result. A gap lies between a cell's highest filled and lowest empty levels at Γ, so tail and defect states count. The formation energy is from the elements' crystals and O₂ and N₂ molecules, with no correction. The quench is many orders of magnitude faster than any real melt's, and the glass has no hydrogen or pores, so a deposited film may be denser or lighter. This composition may crystallise or unmix when it is really melted.", "check_against_measurements": {"summary": "This method's density was compared with 56 measurements on bulk silicate, aluminate and oxynitride glasses, of which 23 were new after the potential's last refit. It was 4% low on average and 11% low at worst, in the only glass with Ta, and a change between two glasses was off by 3.7% (root mean square). Only one glass had Ti, and every one with nitrogen also had Mg, Sr, Sc, Y or La. The number density is the same quantity over the known mean mass, so it has the same errors. No deposited film was compared, and nor was any gap, formation energy or coordination number.", "properties": {"density": {"bar": "met", "least_change_taken_as_resolved": "8%"}, "number density": {"bar": "met", "least_change_taken_as_resolved": "8%"}}}, "density_g_per_cm3": {"mean": 3.586, "standard_error": 0.006}, "atoms_per_nm3": {"mean": 66.04, "standard_error": 0.108}, "mean_coordination": {"mean": 5.385, "standard_error": 0.01}, "formation_energy_ev_per_atom": {"mean": -3.173, "standard_error": 0.003}, "r2scan_gap_ev": {"mean": 4.412, "standard_error": 0.045}, "hse06_gap_ev": {"mean": 5.467, "standard_error": 0.054}, "each_glass_density_g_per_cm3": [3.6, 3.634, 3.538, 3.573, 3.593, 3.583, 3.561, 3.586, 3.582, 3.593, 3.612, 3.558, 3.588, 3.593, 3.558, 3.622], "neighbours": {"La": {"O": {"number": 6.905, "distance_angstrom": 2.55}}, "Si": {"O": {"number": 4.001, "distance_angstrom": 1.639}}, "Sr": {"O": {"number": 6.949, "distance_angstrom": 2.67}}}, "small_cells": {"asked": 6, "relaxed": 6, "with_hse06": 6, "whose_relaxation_ended_early": 0, "with_crystalline_order": 0}, "run_times": ["a learned potential's quench at 7 K/ps in LAMMPS, 4 melts to a run, 4 runs (399 to 401 atoms): 3,551 to 4,432 s each on 4 vCPUs (AMD EPYC).", "a learned potential's quench of 6 small cells in LAMMPS (79 atoms): 444 s on 4 vCPUs (AMD EPYC).", "r²SCAN relaxation, 6 runs (79 to 82 atoms): 25 to 67 s each on 16 vCPUs (AMD EPYC, Intel Xeon).", "r²SCAN single point, 6 runs (79 to 82 atoms): 8 to 14 s each on 16 vCPUs (AMD EPYC, Intel Xeon).", "HSE06 single point, 6 runs (79 to 82 atoms): 13 to 21 s each on 16 vCPUs (AMD EPYC)."]}